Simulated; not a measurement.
{"formula": "Bi", "space_group": "R-3m", "property": "a calculation that gave no result", "of": {"calculation": "a search for hops corrected by DFT", "settings": {"ion": "Bi", "by": "interstitial", "directions": 1}}, "method": {"name": "a search for hops corrected by DFT, for the crystal as relaxed in r²SCAN+rVV10", "program": "UPET 0.3.1, and the DFT code"}, "caution": "Some of these results are doubtful; see the notes after them.", "structure": {"cell": {"a": 4.52, "c": 12.042}, "sites": [["Bi", "6c", 0, 0, 0.2336]], "relaxed_in": "r²SCAN+rVV10", "starting_structure": "a measured one from the Crystallography Open Database"}, "ground_state": {"method": "r²SCAN+rVV10", "program": "dft", "energy_above_hull_meV_per_atom": 0, "magnetic_order": "none"}, "notes_on_the_results": {"notes": ["No barrier is given for interstitial Bi, since one candidate hop's saddle wasn't reached or wasn't sought, and the learned potential's rough energy halfway along it leaves open that this hop gives a lower path. The search ran in the learned potential PET-MAD, in a supercell of 50 atoms that repeats every 12.0 Å, with the crystal's lattice held. The interstitial is neutral, since the crystal is a metal. As the potential relaxes it in this supercell, without DFT, the interstitial can rest in several forms. Form A is a pair of Bi atoms 2.94 Å apart that share one Bi site. Form B, which is 0.09 eV higher, is at (0.13, 0.06, 0.03), with 6 Bi at 2.99 to 3.24 Å. Form C, which is 0.42 eV higher, is spread out, with 3 Bi atoms off their sites in place of 2, whose sites span 3.07 Å. Form D, which is 0.48 eV higher, is a pair of Bi atoms 2.93 Å apart that share one Bi site. In r²SCAN+rVV10, form B is the lowest, and form A is 0.08 eV higher, form C is 0.26 eV higher and form D is 0.44 eV higher. Energies are counted from the interstitial's lowest form, and the potential's values, in the same supercell, are in brackets. Those, and the lengths of the hops, come from structures that the potential relaxed and DFT didn't. The interstitial's hops calculated in r²SCAN+rVV10 are one from form B to form A, of 0.95 Å along c, with its saddle at 0.08 eV (0.10); one from form B to form C, in which 3 atoms move together, by 2.04, 1.42 and 0.94 Å, at 0.26 eV (0.43). The potential's own energies, on structures that it relaxed and DFT didn't, give 0.43 eV in this supercell. Taken as they stand, DFT's give a path in the ab plane at 0.26 eV. That figure fails a check, so it may be far off, and doesn't count as a value. The potential's own figures are also in doubt, since the interstitial's forms shift against each other by 0.16 eV between supercells of 50 and 250 atoms. Within one search, any second potential only recalculates the energies, with no atom moved, and its figures aren't given here.", "In hindsight, the atoms don't move in step in the hop whose moves are 2.04, 1.42 and 0.94 Å, though they're said to move together. At the top of its path, at least one of them has under a third of the fastest one's pace, for the length of its move."]}, "run_times": {"this_calculation": ["The learned potential PET-MAD, relaxations and nudged elastic bands for an interstitial's hops (51 atoms, at least 8 paths, minima and saddles relaxed again with 251 atoms): 8.7 min on 16 vCPUs (Intel Xeon).", "The learned potential PET-MAD, finite-difference Hessian to precondition DFT's steps, 6 runs (51 atoms): 27 to 33 s each on 4 vCPUs (AMD EPYC), summing to 3.0 min.", "r²SCAN+rVV10 single point, 14 runs (51 atoms, 32 k-points): 46 s to 1.9 min each on 16 vCPUs (AMD EPYC), summing to 22 min.", "Together these used 8.3 vCPU-hours."]}}